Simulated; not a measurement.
{"formula": "CrCoRuAl", "space_group": "F-43m", "property": "magnetic ground state among collinear orders", "method": {"name": "r²SCAN", "program": "dft", "known_error": "On insulators without a U in our tests, it told rightly whether a magnet has a net moment or is an antiferromagnet in 124 of 135, missed measured ordered moments by 0.4 μB on average, and gave an order to 9 of 22 that really have none. Its competing phases and elements may have used any of our builds. Put on one zero, their energies agreed within 0.13 meV per atom in nine of ten, but about one magnetic run in fifty ended in another state."}, "notes": ["The moments are spins alone, and a site's is that within a sphere whose radius is about 0.4 of its atom's shortest bond.", "r²SCAN puts the magnetic metals Cr, Fe and Co too low in energy beside many of their compounds, so one that has been made can seem unstable, most of all where that element is among its competing phases."], "caution": "Some of these results are doubtful; see the notes after them.", "structure": {"cell": {"a": 5.839}, "sites": [["Cr", "4a", 0, 0, 0], ["Co", "4c", 0.25, 0.25, 0.25], ["Ru", "4d", 0.75, 0.75, 0.75], ["Al", "4b", 0.5, 0.5, 0.5]], "relaxed_in": "r²SCAN", "starting_structure": "a calculated one from the Open Quantum Materials Database"}, "values": {"magnetic_order": "antiferromagnetic", "kind_of_order_is_decided_in_this_method": true, "net_moment_μB_per_formula_unit": 0.0, "site_moments_μB": {"Cr": [2.04, -2.04], "Co": [1.13, -1.13], "Ru": [0.13, -0.13]}, "list_of_orders": [{"order": "the ground state's order (spins opposed in 1/4 of the Co–Cr pairs at 2.52 Å, half of the Cr–Cr pairs at 4.11 Å and half of the Co–Co pairs at 4.11 Å)", "energy_meV_per_magnetic_atom": -9.8}, {"order": "parallel spins", "energy_meV_per_magnetic_atom": 0}, {"order": "spins opposed in 1/4 of the Co–Cr pairs at 2.52 Å, half of the Cr–Cr pairs at 4.11 Å and none of the Co–Co pairs at 4.11 Å (0.5 μB on Co)", "energy_meV_per_magnetic_atom": 29}]}, "ground_state": {"method": "r²SCAN", "program": "dft", "energy_above_hull_meV_per_atom": 63}, "notes_on_the_results": {"notes": ["By their coarse meshes of k-points, the list's energies can be several meV off.", "Spins are opposed in 1/4 of the Co–Cr pairs at 2.53 Å.", "This is the lowest state found from 15 collinear starts. The list's distances and energies, per Cr or Co atom, are from rougher runs with fewer k-points, on the structure relaxed from parallel spins. With the two compared states relaxed and with the full k-points, this state lies 13.2 meV per Cr or Co atom below parallel spins. The list leaves out further states, from +35 up.", "In its magnetic order, a distortion shifts atoms by up to 0.02 Å, which is averaged out in the structure that is given.", "Calculated moments can open a gap as narrow as this crystal's in one that is really a metal, as r²SCAN's do in TaSe₂, though a real gap may also be wider."]}}